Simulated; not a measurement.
{"formula": "Nb2CoRu5B2", "space_group": "P4/mbm", "property": "plasma frequency and Fermi velocity", "method": {"name": "r²SCAN", "program": "The DFT code and BoltzTraP2 26.3.1", "known_error": "In our tests on 28 metals, its plasma frequencies missed the measured ones by 13% in the median and were mostly too high, most of all in the magnets Fe and FeSn, at 1.7 and 2.6 times the measured."}, "notes": ["BoltzTraP2 interpolated the bands from 96 irreducible k-points. The sums over the Fermi surface are at 300 K, without spin–orbit coupling. The plasma frequency is Drude's, unscreened. All electrons are taken to have one mean free path λ, which isn't calculated. Correlations that make electrons heavier are left out.", "These are the figures of the magnetic order that is given, and can change much with that order.", "The remaining notes are on the crystal's structure and ground state.", "r²SCAN can give a metal moments that are too large, or that the real one lacks, and can choose the wrong order."], "values": {"plasma_frequency_eV": 3.45, "rms_fermi_velocity_1e5_m_per_s": 3.45, "resistivity_times_mean_free_path_1e-16_ohm_m2": 15.2, "lowest_plasma_frequency_eV": 2.38, "highest_plasma_frequency_eV": 4.94, "resistivity_times_mean_free_path_along_best_axis_1e-16_ohm_m2": 8.0, "resistivity_times_mean_free_path_along_worst_axis_1e-16_ohm_m2": 27.7, "spin_polarisation_of_current_percent": 16}, "structure": {"cell": {"a": 9.229, "c": 2.97}, "sites": [["Nb", "4g", 0.1765, 0.6765, 0], ["Co", "2a", 0, 0, 0], ["Ru", "2c", 0, 0.5, 0.5], ["Ru", "8j", 0.0708, 0.214, 0.5], ["B", "4g", 0.375, 0.875, 0]], "relaxed_in": "r²SCAN", "starting_structure": "a calculated one from the Alexandria database"}, "ground_state": {"method": "r²SCAN", "program": "dft", "energy_above_hull_meV_per_atom": 0, "magnetic_order": "ferromagnetic"}, "notes_on_the_results": {"notes": ["The plasma frequency is 2.38 eV in the ab plane and 4.94 along c, with a root mean square of 3.45.", "The resistivity times λ is 27.7 × 10⁻¹⁶ Ω m² in the ab plane and 8.00 along c, with a harmonic mean of 15.2.", "The mean plasma frequency is 2.63 eV for the majority spin and 2.24 eV for the minority spin, which add in squares. In these sums the two spins have 0.27 and 0.21 states per eV and atom, with root-mean-square velocities of 3.53 and 3.36 × 10⁵ m/s. With one relaxation time, the current's spin polarisation is 16%, in favour of the majority spin."]}, "run_times": {"this_property": ["r²SCAN single point with band energies, 3 runs (20 atoms, 352 k-points, spin-polarised): from 55 s (bands at 45 k-points) to 2.9 min (bands at 320 k-points) on 16 vCPUs (Intel Xeon), summing to 4.9 min.", "BoltzTraP2, band interpolation and Boltzmann transport, 2 runs (20 atoms, 28 bands): 6 s (45 irreducible k-points) and 6 s (96 irreducible k-points) on 4 vCPUs (Intel Xeon).", "Together these used 79 vCPU-minutes."]}}